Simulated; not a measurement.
{"formula": "HgBeSe2", "space_group": "Pna2_1", "property": "point defect", "of": {"defect": "Se on Hg's site"}, "method": {"name": "DD-RSH-CAM supercell at one k-point, with the atoms held where r²SCAN left them after a search in PBEsol, and corrected for its size", "program": "VASP 6.6.1, with our DFT code for the band gap and the permittivities, and pydefect 0.10.1 for the correction"}, "notes": ["Charges from +4 to −2 were calculated, in a supercell of 48 atoms whose images lie 9.5 Å apart. There, at one mean-value k-point, away from Γ, VASP relaxed 26 defect structures with PBEsol, and then, with r²SCAN, the best at each charge that the defect held. A relaxation stops, often at its first step in the second functional, once it is predicted to gain under 4 meV more in the first or 8 meV in the second, and that gain is counted. One that runs out of steps may have up to 50 meV left. The size correction (after Kumagai and Oba) uses a static permittivity of 13.3 to 14.6 by axis.", "Only the nearest neighbours are listed, so longer bonds may be left out.", "The remaining notes are on the crystal's structure and ground state.", "The gap in r²SCAN is typically 20 to 30% too narrow, by our tests.", "With spin–orbit coupling a gap in r²SCAN is usually too narrow, so it needn't be nearer the real one than the gap without."], "caution": "Some of these results are doubtful; see the notes after them.", "values": {"host_band_gap_eV": 2.24, "stable_charges": [2, 1, 0, -2], "transition_levels": [{"charges": "+2/+1", "above_valence_band_eV": 0.24, "below_conduction_band_eV": 2.0}, {"charges": "+1/0", "above_valence_band_eV": 0.55, "below_conduction_band_eV": 1.69}, {"charges": "0/-2", "above_valence_band_eV": 1.61, "below_conduction_band_eV": 0.63}]}, "structure": {"cell": {"a": 6.797, "b": 8.027, "c": 6.567}, "sites": [["Hg", "4a", 0.0879, 0.1249, 0], ["Be", "4a", 0.0712, 0.6256, 0.0068], ["Se", "4a", 0.0536, 0.5962, 0.6653], ["Se", "4a", 0.1103, 0.1527, 0.5978]], "relaxed_in": "r²SCAN", "starting_structure": "a calculated one from the Alexandria database"}, "ground_state": {"method": "r²SCAN", "program": "our DFT code", "energy_above_hull_meV_per_atom": 30, "magnetic_order": "none"}, "notes_on_the_results": {"notes": ["VASP then ran DD-RSH-CAM on five of the defect's structures and on the perfect cell, with the atoms held. Those are the states that were stable in r²SCAN or might become so, and the hybrid hasn't tested any other charge. The valence-band top is the perfect cell's highest level, moved by r²SCAN's step from its k-point to the true top, and the gap of 2.2 eV is DD-RSH-CAM's by our DFT code. These values leave out spin–orbit coupling, which narrows the ground state's gap by 0.10 eV. DD-RSH-CAM's share of exact exchange falls from 100% at short range to 13% at long range, which is the inverse of the crystal's electronic permittivity, and is half way between at 0.4 Å.", "As the Fermi level rises through the gap, the defect's charge goes from +2 to +1, then 0, then −2. (+2/+1) lies 0.24 eV above the valence-band top and 2.00 eV below the conduction-band bottom. (+1/0) lies 0.55 eV above the valence-band top and 1.69 eV below the conduction-band bottom. (0/−2) lies 1.61 eV above the valence-band top and 0.63 eV below the conduction-band bottom. It takes more than one electron at once (negative U), and there the charge −1 lies 0.18 eV higher.", "Counting from the valence-band top, the study from r²SCAN's energies, in HSE06's gap of 1.9 eV, has (+2/+1) at 0.14 eV; (+1/0) at 0.43 eV; (0/−2) at 1.40 eV. That puts (+2/+1) 1.78 eV, (+1/0) 1.49 eV and (0/−2) 0.51 eV below HSE06's conduction-band bottom.", "At a charge of +2, it has 4 Se at 2.48 to 2.69 Å, where Hg had 4 Se at 2.66 to 2.68 Å. At a charge of +1, with one unpaired electron and 82% of the atoms' spin on two Se, it has 3 Se at 2.45 to 2.76 Å, where Hg had 4 Se at 2.66 to 2.68 Å (of which 1 Se is now 3.12 Å away), and lies 0.5 Å off the site. At a charge of 0, it has 3 Se at 2.52 to 2.63 Å, where Hg had 4 Se at 2.66 to 2.68 Å (of which 1 Se is now 3.45 Å away), and lies 0.8 Å off the site. At a charge of −2, it has 1 Be at 2.13 Å and 2 Se at 2.46 to 2.69 Å, where Hg had 4 Se at 2.66 to 2.68 Å (of which 2 Se are now 3.41 Å away), and lies 1.1 Å off the site, and one Be atom has moved 0.8 Å towards the defect's site.", "That near the valence-band top, and at so high a charge, (+2/+1) may not lie in the gap at all, given the error of the correction for the cell's size."], "on_the_method": {"known_error": "This sort of defect wasn't checked systematically, but donors' levels deeper than 0.1 eV were 0.4 eV from measured ones on average, and anion vacancies' 0.2 eV."}}, "run_times": {"this_property": ["Our DFT code, r²SCAN DFPT permittivity and Born charges with their ground state (16 atoms, 72 k-points, further k-points of its own for the field's response): 77 s on 16 vCPUs (AMD EPYC).", "Our DFT code, RPA@r²SCAN dielectric matrix at one q-point with its ground state (16 atoms, 2 k-points, 1,495 empty bands, 150 eV screening cutoff): 49 s on 16 vCPUs (AMD EPYC).", "Our DFT code, DD-RSH-CAM single point (16 atoms, 54 k-points): 5.2 min on 16 vCPUs (AMD EPYC).", "Our DFT code, r²SCAN single point (16 atoms, 36 k-points): 16 s on 4 vCPUs (AMD EPYC).", "Our DFT code, HSE06 single point (16 atoms, 54 k-points): 5.3 min on 16 vCPUs (Intel Xeon).", "Our DFT code, r²SCAN single point with band energies (16 atoms, 54 k-points, bands at 4 k-points): 27 s on 4 vCPUs (AMD EPYC).", "Our DFT code, r²SCAN DFPT Γ-point phonons, permittivity and Born charges with their ground state (16 atoms, 72 k-points, further k-points of its own for the field's response): 3.0 min on 16 vCPUs (AMD EPYC).", "pydefect, finite-size charge corrections, 29 runs: 2 to 3 s each on 4 vCPUs (AMD EPYC), summing to 69 s.", "Its runs, timed or not, include those on the perfect crystal, and the semilocal search for the defect's structures."]}}